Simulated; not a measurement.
{"formula": "SrVGe3", "space_group": "P6_3/mmc", "property": "magnetic ground state among collinear orders", "method": {"name": "r²SCAN", "program": "dft", "known_error": "On metals of V to Ni other than oxides and halides in our tests, it told rightly whether a magnet has a net moment or is an antiferromagnet in 82 of 96, made strong magnets' net moments 14% too large on average, and gave moments to 13 of 22 that have no magnetic order. Its competing phases and elements may have used any of our builds. Put on one zero, their energies agreed within 0.13 meV per atom in nine of ten, but about one magnetic run in fifty ended in another state."}, "notes": ["The moments are spins alone, and a site's is that within a sphere whose radius is about 0.4 of its atom's shortest bond.", "Plain r²SCAN's moments in the antiferromagnetic metals that we tested were about right where the measured ones are large, but 1 to 2 μB too high where those are about 2 μB or less. Plain r²SCAN also gives moments, small or large, to many metals that have no magnetic order."], "caution": "Some of these results are doubtful; see the notes after them.", "structure": {"cell": {"a": 6.257, "c": 5.815}, "sites": [["Sr", "2c", "1/3", "2/3", 0.25], ["V", "2a", 0, 0, 0], ["Ge", "6h", 0.8052, 0.6104, 0.25]], "relaxed_in": "r²SCAN", "starting_structure": "a calculated one from the Alexandria database"}, "values": {"magnetic_order": "antiferromagnetic", "kind_of_order_is_decided_in_this_method": true, "net_moment_μB_per_formula_unit": 0.0, "site_moments_μB": {"V": [0.8, -0.8]}, "list_of_orders": [{"order": "the ground state's order (spins opposed in all of the V–V pairs at 2.89 Å and 2/3 at 6.26 Å)", "energy_meV_per_magnetic_atom": -6.9}, {"order": "spins opposed in all of the V–V pairs at 2.89 Å and none at 6.26 Å (0.5 μB on V)", "energy_meV_per_magnetic_atom": -4.0}, {"order": "no moments", "energy_meV_per_magnetic_atom": 0}]}, "ground_state": {"method": "r²SCAN", "program": "dft", "energy_above_hull_meV_per_atom": 70}, "notes_on_the_results": {"notes": ["By their coarse meshes of k-points, the list's energies can be several meV off.", "Spins are opposed in all of the V–V pairs at 2.91 Å. The spins form alternating (102) layers, 2.6 Å apart. Only some starts reach its moments, and DFT often gives such a metal moments that the real one lacks, so this one's may not be real.", "This is the lowest state found from nine collinear starts. The list's distances and energies, per V, are from rougher runs with fewer k-points, on the structure relaxed from parallel spins. With the two compared states relaxed and with the full k-points, this state lies 6.0 meV per V below the state without moments."]}}